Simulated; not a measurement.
{"formula": "BaSr2InO", "space_group": "P4/mmm", "property": "electric field gradients and quadrupole couplings", "method": {"name": "r²SCAN+rVV10", "program": "our DFT code", "known_error": "In our tests on 74 crystals, none a known magnet or with a U, 83 quadrupole couplings lay typically 10% from the measured ones, but small ones can be far off, and in four salts with nearly degenerate d orbitals Fe's Mössbauer splittings were mostly 1.6 to 3 times too large."}, "notes": ["The gradients are for atoms at rest. Vzz is the tensor's principal value of largest size. A coupling is the size of eQVzz/h, for the isotope's tabulated quadrupole moment Q (Stone, IAEA, INDC(NDS)-0833, 2021).", "Spin–orbit coupling is left out, which can move the gradients at and beside In. In our tests it moved some heavy elements' by next to nothing, and Bi's in Bi₂Se₃ by over half."], "caution": "Some of these results are doubtful; see the notes after them.", "values": {"sites": {"Ba": {"Vzz_1e21_V_per_m2": -8.93, "asymmetry": 0.38, "isotope": "137Ba", "quadrupole_coupling_size_MHz": 51.0, "highest_NQR_line_MHz": 26.1}, "Sr": {"Vzz_1e21_V_per_m2": -9.44, "asymmetry": 0.05, "isotope": "87Sr", "quadrupole_coupling_size_MHz": 69.6, "highest_NQR_line_MHz": 11.6}, "In": {"Vzz_1e21_V_per_m2": -6.81, "asymmetry": 0.97, "Vzz_axis": "along c", "isotope": "115In", "quadrupole_coupling_size_MHz": 127, "highest_NQR_line_MHz": 19.5}, "O": {"Vzz_1e21_V_per_m2": -0.88, "asymmetry": 0.99, "isotope": "17O", "quadrupole_coupling_size_MHz": 0.545, "highest_NQR_line_MHz": 0.144}}}, "structure": {"cell": {"a": 5.172, "c": 5.506}, "sites": [["Ba", "1a", 0, 0, 0], ["Sr", "2e", 0, 0.5, 0.5], ["In", "1c", 0.5, 0.5, 0], ["O", "1b", 0, 0, 0.5]], "relaxed_in": "r²SCAN+rVV10", "starting_structure": "a calculated one from the Alexandria database"}, "ground_state": {"method": "r²SCAN+rVV10", "program": "our DFT code", "energy_above_hull_meV_per_atom": 29, "magnetic_order": "antiferromagnetic"}, "repeats": [{"of": "a calculation of field gradients", "report": ["Electric field gradients at In, by VASP in r²SCAN+rVV10, for the crystal at rest. Vzz is the tensor's principal value of largest size, in 10²¹ V/m², and η its asymmetry. C_Q is the size of eQVzz/h, for ¹¹⁵In, which has spin 9/2 and Q = +772 mb. Every atom is held where it was in our DFT code's calculation of the field gradients.", "In: Vzz = ±5.94 and η = 0.98, so ¹¹⁵In has C_Q = 111 MHz and its highest NQR line at 17.0 MHz.", "Vzz at other sites: Ba −9.13 to −7.64, Sr −10.0 to −8.2, O −0.90 (with η = 1.00, so of unsure sign).", "Spin–orbit coupling is left out, which can move the gradients at and beside In.", "In our tests in r²SCAN, gradients of over 10²¹ V/m² differed between the two codes by 2.5% in the median, and by 14% or more at one site in ten.", "The number of sites follows from the structure, which the repeat holds, so it isn't checked."]}], "notes_on_the_results": {"notes": ["By Löwdin's projections, In's p orbital along the axis of Vzz holds 0.93 electrons, and the two across it 0.75 each on average. These counts move charge from anions to cations, so they compare only between sites with like neighbours, and to about 0.03 electron. In our tests an imbalance of under 0.2 electron followed the gradient poorly.", "At Ba, Sr and O, a coarser mesh of k-points may change the gradient by up to a quarter, or by 0.04 × 10²¹ V/m² where it is small.", "The gradients are those of the magnetic state, whose order, uneven filling of the orbitals or slight distortion can give a site a gradient or an asymmetry that the structure's symmetry forbids. Where it makes a site's atoms differ, the largest is given. Vzz runs from −8.93 to −7.46 at Ba and from −9.44 to −7.70 at Sr. An NQR line leaves out the hyperfine field of that order, which would split it.", "Where the asymmetry is near 1, Vzz's sign and axis say little.", "The remaining notes are on the crystal's structure and ground state.", "DFT often gives a metal weak moments that the real one lacks, so this one's may not be real.", "In its magnetic order, a distortion strains the crystal by up to 0.8%, which is averaged out in the structure that is given."]}, "run_times": {"this_property": ["Our DFT code, r²SCAN+rVV10 single point with electric field gradients, 2 runs (20 atoms, spin-polarised): 2.3 min (168 k-points) and 3.6 min (360 k-points) on 16 vCPUs (AMD EPYC).", "Our DFT code, r²SCAN+rVV10 single point (20 atoms, 216 k-points, spin-polarised): 3.2 min on 16 vCPUs (AMD EPYC).", "Together these used 2.4 vCPU-hours."]}}